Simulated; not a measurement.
{"formula": "TlCu(SO4)(OH)", "space_group": "P2_1/m", "property": "orbital make-up of the electronic states", "method": {"name": "r²SCAN+U+rVV10 (U = 3 eV on Cu), with Löwdin's projections of the states", "program": "our DFT code", "known_error": "In our tests on eleven compounds of Cr to Ni, VASP's U, which acts on other orbitals than our DFT code's, gave the d states 1 to 9 points more of the valence edge, in one made the lowest empty state another band's, and moved the d states' centre up by up to 0.4 eV and the anion's p down by up to 0.6 in the five where those were compared, while another choice of orbitals often changes a share by 10 to 60% of itself."}, "notes": ["Our DFT code projects the states on free atoms' orbitals, made orthogonal by Löwdin's method, and our own script averages over energy, so counts and shares are approximate.", "A shell's centre is the mean energy of the middle 80% of its filled states, over all its element's atoms, and its marks are the means around their 10% and 90% points. Its count includes its share of the bonds, so a formally empty shell has one too.", "What a shell has below the lowest energy that is counted, as in the 2s bands of N, O and F, is left out, so its count can be short.", "Energies are from the valence-band top, and states are counted down to −12 eV, or −17 for Tl 6s. A shell may have gaps between its marks, so its centre is a mean and needn't be a level. Weight in a distant band can pull a mark far out, and the centre too.", "The U lowers the filled states of the shell that it acts on and raises the empty ones, so these figures depend on its size.", "The shares of the highest filled and the lowest empty state are means over any states that are degenerate with them. Those within 0.3 eV can differ, since a flatter band nearby can outweigh that state.", "The rest of the states lies in shells that aren't named, such as most elements' outer s, or in no orbital, as between the atoms. Most metals' empty p shells aren't projected on, so their neighbours' counts and shares take in part of that weight.", "These states are calculated without spin–orbit coupling, which would split Tl 6p.", "The remaining notes are on the crystal's structure and ground state.", "In our tests on ten oxides and oxychlorides of divalent Cu, the gap in r²SCAN with a U missed measured ones by 0.4 eV on average, and was from 1.0 too narrow to 0.4 too wide.", "r²SCAN+U+rVV10 can choose the wrong magnetic order, or give one to a crystal that really has none.", "Where Cu is beyond divalent, the gap and the moments can be false: r²SCAN with a U gave both to LaCuO₃, whose films are paramagnetic metals (Wang et al., arXiv:2504.07369, 2025)."], "caution": "The crystal's structure or ground state is in some doubt; see the notes after the results.", "values": {"filled_shells": {"Tl 6s": {"electrons_per_atom": 1.8, "centre_eV": -2.42, "lower_mark_eV": -5.2, "upper_mark_eV": -0.3}, "Tl 6p": {"electrons_per_atom": 0.6, "centre_eV": -3.65, "lower_mark_eV": -7.8, "upper_mark_eV": -0.8}, "Cu 3d": {"electrons_per_atom": 9.2, "centre_eV": -3.19, "lower_mark_eV": -5.6, "upper_mark_eV": -1.3}, "H 1s": {"electrons_per_atom": 0.3, "centre_eV": -6.31, "lower_mark_eV": -8.1, "upper_mark_eV": -3.2}, "S 3p": {"electrons_per_atom": 1.2, "centre_eV": -6.39, "lower_mark_eV": -7.7, "upper_mark_eV": -3.7}, "O 2p": {"electrons_per_atom": 4.9, "centre_eV": -3.35, "lower_mark_eV": -7.2, "upper_mark_eV": -0.6}}, "shares_within_0.3_eV_of_the_valence_band_top_percent": {"O 2p": 69, "Cu 3d": 15, "Tl 6s": 13, "Tl 6p": 1, "the rest": 2}, "shares_within_0.3_eV_of_the_conduction_band_bottom_percent": {"Cu 3d": 70, "O 2p": 21, "Tl 6p": 1, "the rest": 7}, "shares_of_the_highest_filled_state_percent": {"O 2p": 58, "Tl 6s": 30, "Cu 3d": 9, "Tl 6p": 1, "the rest": 2}, "shares_of_the_lowest_empty_state_percent": {"Cu 3d": 71, "O 2p": 18, "Tl 6p": 2, "the rest": 8}, "other_spins_edge_below_the_valence_band_top_eV": 0.02, "other_spins_edge_above_the_conduction_band_bottom_eV": 2.02, "top_and_bottom_have_opposite_spins": true}, "structure": {"cell": {"a": 4.436, "b": 5.825, "c": 8.741, "beta": 94.59}, "sites": [["Tl", "2e", 0.1134, 0.25, 0.3962], ["Cu", "2a", 0, 0, 0], ["H", "2e", 0.4086, 0.25, 0.1041], ["S", "2e", 0.4816, 0.25, 0.7762], ["O", "2e", 0.1907, 0.25, 0.1088], ["O", "2e", 0.6508, 0.25, 0.639], ["O", "2e", 0.7047, 0.25, 0.9203], ["O", "4f", 0.2979, 0.0402, 0.7856]], "relaxed_in": "r²SCAN+U+rVV10 (U = 3 eV on Cu)", "starting_structure": "a measured one from the Crystallography Open Database"}, "ground_state": {"method": "r²SCAN+U+rVV10", "program": "our DFT code", "energy_above_hull_meV_per_atom": 0, "magnetic_order": "ferromagnetic", "kind_of_order_is_decided_in_this_method": false}, "notes_on_the_results": {"notes": ["The remaining notes are on the crystal's structure and ground state.", "The magnetic order is undecided, since the lowest states are too close to rank with confidence.", "The electrons with a U may settle in several states, and this is the lowest that a search found in this cell."]}, "run_times": {"this_property": ["Our DFT code, r²SCAN+U+rVV10 single point with density of states (18 atoms, 90 k-points, 910-point k-mesh for the density of states, spin-polarised): 66 s on 16 vCPUs (AMD EPYC)."]}}